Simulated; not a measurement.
{"material": "amorphous Co₇₅Si₁₅B₁₀", "nominal_atomic_percent": {"B": 10.0, "Co": 75.0, "Si": 15.0}, "how_its_cells_were_made": "The learned potential PET-OMat-S 1.0 cooled 4 melts of about 100 atoms (starting temperature 2400 to 2700 K) at 66 to 74 K/ps, with its pressure corrected to DFT's, to 45% of their starting temperature, and then to 300 K in a few ps. VASP, in r²SCAN at one k-point, with collinear spin from a ferromagnetic start, then relaxed each glass's atoms and volume at 0 K. So fast a quench leaves more disorder than a real glass has, and the composition may really crystallise or unmix.", "cell": "Number 3 of 4. One cell's values scatter about the glass's.", "atoms_in_the_cell": {"B": 10, "Co": 74, "Si": 15}, "structure": {"method": "A learned potential's quench, relaxed in r²SCAN by VASP.", "cubic_cell_side_angstrom": 10.114, "positions_angstrom": {"B": [[7.15, 10.04, 8.27], [2.49, 0.48, 8.06], [5.0, 7.9, 7.49], [4.94, 2.62, 8.07], [8.02, 1.74, 0.62], [4.34, 2.19, 4.82], [5.9, 8.42, 9.79], [0.56, 8.91, 10.02], [7.96, 8.98, 1.59], [7.88, 3.22, 9.74]], "Co": [[5.26, 0.99, 2.93], [1.14, 0.81, 3.65], [9.48, 0.31, 0.82], [6.3, 1.38, 4.93], [0.72, 0.79, 8.99], [9.33, 9.41, 2.97], [0.85, 5.22, 4.57], [5.3, 3.37, 6.11], [1.2, 9.12, 1.81], [0.0, 2.08, 6.8], [3.29, 3.53, 7.29], [7.67, 9.74, 6.3], [1.47, 5.73, 2.13], [5.93, 8.88, 1.86], [7.74, 7.37, 2.95], [3.14, 3.99, 4.78], [1.28, 3.45, 2.78], [1.7, 1.41, 1.2], [6.05, 2.14, 9.7], [7.48, 0.82, 2.41], [3.99, 7.56, 5.77], [2.56, 9.65, 9.9], [3.34, 1.86, 9.29], [1.78, 5.16, 8.69], [6.9, 4.94, 5.44], [8.97, 4.45, 6.1], [6.27, 1.4, 7.32], [1.69, 7.24, 0.08], [3.25, 8.86, 7.49], [9.62, 6.78, 9.05], [2.26, 3.72, 0.61], [7.5, 7.51, 0.29], [7.32, 3.28, 1.67], [8.89, 9.06, 9.03], [3.9, 1.23, 6.85], [8.77, 0.94, 4.64], [2.78, 5.69, 6.43], [1.69, 10.1, 6.16], [5.37, 9.5, 6.15], [8.95, 7.77, 6.85], [5.2, 6.49, 2.35], [0.32, 6.04, 7.0], [7.77, 3.09, 4.01], [3.14, 2.12, 3.12], [2.86, 6.39, 4.02], [3.7, 0.24, 4.69], [5.31, 5.85, 7.2], [7.97, 5.16, 0.16], [1.04, 8.45, 8.1], [4.76, 8.36, 3.79], [4.47, 2.67, 1.27], [1.53, 7.59, 5.87], [5.08, 9.86, 8.6], [1.2, 3.97, 6.54], [5.39, 3.51, 3.55], [5.7, 6.27, 9.49], [9.49, 2.01, 2.55], [3.52, 5.77, 0.54], [6.82, 8.04, 7.99], [9.3, 4.9, 2.48], [9.62, 7.47, 1.27], [6.86, 3.82, 8.06], [8.38, 1.56, 8.65], [7.08, 10.1, 0.12], [0.33, 7.28, 3.47], [6.64, 7.36, 5.56], [3.35, 9.88, 2.28], [9.4, 4.16, 8.46], [4.37, 4.23, 9.16], [4.14, 8.1, 0.32], [9.83, 2.87, 0.44], [2.15, 8.77, 4.05], [9.9, 8.98, 5.11], [3.5, 4.58, 2.53]], "Si": [[3.4, 6.77, 8.49], [2.16, 2.07, 5.49], [9.74, 10.05, 7.15], [2.94, 7.53, 2.11], [0.26, 5.18, 0.34], [7.01, 9.3, 4.1], [4.74, 0.42, 0.61], [7.06, 5.19, 3.1], [5.66, 4.63, 0.99], [10.0, 3.03, 4.63], [4.84, 5.59, 4.77], [1.32, 2.91, 8.68], [7.74, 5.93, 7.88], [8.81, 6.43, 4.88], [7.9, 2.49, 6.33]]}}, "density": {"method": "The volume that VASP's r²SCAN gave after the learned potential's quench.", "known_error": "Against 31 measured amorphous metals it was 3% high on average, and its root-mean-square error in a change was 9%.", "g_per_cm3": 7.85}}